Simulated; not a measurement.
{"formula": "Sc6Co2Te", "space_group": "Immm", "property": "relaxed structure and formation energy", "method": {"name": "r²SCAN", "program": "dft", "known_error": "On magnetic metals in our tests, it missed measured formation enthalpies by 0.08 eV per atom and volumes by 2% on average. Its competing phases and elements may have used any of our builds. Put on one zero, their energies agreed within 0.13 meV per atom in nine of ten, but about one magnetic run in fifty ended in another state."}, "notes": ["A learned potential took the relaxation's first steps, and DFT finished it. No distortion of lower symmetry was looked for, except any that an order of spins or orbitals brings, so the crystal may be unstable against one.", "The values with spin–orbit coupling rest on a further run, with no atom moved and the spins started along c. All the others leave it out.", "The hull is built from a list of measured and predicted phases of these elements, in the same method. Most of those were relaxed by a learned potential and then loosely by DFT, which in a few left the potential's cell as it was.", "In our tests the cohesive energies of 22 transition metals missed by 0.4 eV per atom on average, and a compound carries its elements' errors in proportion.", "The states at the Fermi level are averaged over about 0.1 eV.", "A label such as Sc1 counts that element's sites, in the structure's order.", "The formation energy is relative to hcp Sc (ferromagnetic in r²SCAN, unlike the real metal; the moments lower that metal by about 40 meV per Sc atom), ferromagnetic fcc Co (lower in r²SCAN than its usual form) and trigonal Te.", "Our list of phases has no other structure of this formula, so none was compared.", "r²SCAN can give a metal moments that are too large, or that the real one lacks, and can choose the wrong order."], "structure": {"cell": {"a": 8.784, "b": 8.892, "c": 9.458}, "sites": [["Sc", "8l", 0, 0.2893, 0.2365], ["Sc", "8m", 0.1808, 0, 0.1745], ["Sc", "8n", 0.2857, 0.3152, 0], ["Co", "4g", 0, 0.1644, 0], ["Co", "4i", 0, 0, 0.3833], ["Te", "2b", 0, 0.5, 0.5], ["Te", "2d", 0.5, 0, 0.5]], "relaxed_in": "r²SCAN", "before_relaxation": {"source": "a calculated one from the Alexandria database", "space_group": "Immm", "cell": {"a": 8.74, "b": 8.845, "c": 9.506}, "sites": [["Sc", "8l", 0, 0.2883, 0.2344], ["Sc", "8m", 0.1867, 0, 0.1738], ["Sc", "8n", 0.2909, 0.3153, 0], ["Co", "4g", 0, 0.1585, 0], ["Co", "4i", 0, 0, 0.3762], ["Te", "2b", 0, 0.5, 0.5], ["Te", "2d", 0.5, 0, 0.5]]}}, "values": {"formation_energy_eV_per_atom": -0.358, "energy_above_hull_meV_per_atom": 86, "cohesive_energy_eV_per_atom": 4.35, "band_gap_eV": 0.0, "states_at_fermi_level_per_eV_per_atom": 0.68, "unenhanced_sommerfeld_coefficient_mJ_per_K2_per_mol_of_atoms": 1.6, "density_g_per_cm3": 4.63, "volume_Å3_per_atom": 20.52, "magnetic_order": "antiferromagnetic", "kind_of_order_is_decided_in_this_method": true, "net_moment_μB_per_formula_unit": 0.0, "formation_energy_with_spin_orbit_eV_per_atom": -0.356, "band_gap_with_spin_orbit_eV": 0.0, "states_at_fermi_level_with_spin_orbit_per_eV_per_atom": 0.68, "dimensions_of_bonding": 3, "is_polar": false, "nearest_neighbours_Å": {"Co–Co": 2.21, "Sc–Co": 2.5, "Sc–Te": 2.92}, "neighbours": {"Sc1": "2 Co at 2.50 and 2.92 Å, 2 Te at 2.92 and 3.12 Å and 8 Sc at 3.08 to 3.48 Å", "Sc2": "3 Co (1 at 2.53 and 2 at 2.72 Å), 10 Sc at 3.08 to 3.50 Å and 1 Te at 3.25 Å", "Sc3": "3 Co (2 at 2.73 and 1 at 2.85 Å), 2 Te at 3.00 and 3.38 Å and 9 Sc at 3.26 to 3.50 Å", "Co1": "8 Sc (2 at 2.50, 4 at 2.72 and 2 at 2.85 Å), 1 Co at 2.92 Å and 1 Te at 2.98 Å", "Co2": "1 Co at 2.21 Å and 8 Sc (2 at 2.53, 4 at 2.73 and 2 at 2.92 Å)", "Te1": "12 Sc (4 at 3.12, 4 at 3.25 and 4 at 3.38 Å) [TeSc₁₂ icosahedron]", "Te2": "8 Sc (4 at 2.92 and 4 at 3.00 Å) and 2 Co at 2.98 Å"}, "lowest_mixture_of_other_formulas": [{"formula": "Sc6CoTe2", "space_group": "P-62m", "share_of_atoms": 0.5, "formation_energy_eV_per_atom": -0.691, "structure_is_from": "the Materials Project"}, {"formula": "ScCo", "space_group": "Pm-3m", "share_of_atoms": 0.333, "formation_energy_eV_per_atom": -0.295, "structure_is_from": "the Materials Project"}, {"formula": "Sc", "share_of_atoms": 0.167}], "energy_above_that_mixture_meV_per_atom": 86}, "run_times": {"relaxation_and_ground_state": ["The learned potential PET-OMat, first guess at the structure, which DFT may not use (18 atoms): 7 s on 4 vCPUs (AMD EPYC).", "r²SCAN single point, 2 runs (18 atoms): 12 s (96 k-points, light settings) and 96 s (3×3×3 k-mesh, spin-polarised) on 4 vCPUs.", "r²SCAN single point, 20 runs (spin-polarised): from 10 s (18 atoms, 96 k-points, light settings) to 4.3 min (36 atoms, 48 k-points, light settings) on 16 vCPUs, summing to 25 min.", "r²SCAN relaxation, 2 runs (spin-polarised): 2.5 min (18 atoms, 108 k-points, 7 steps) and 4.3 min (36 atoms, 63 k-points, 6 steps) on 16 vCPUs (Intel Xeon).", "r²SCAN single point, 2 runs (36 atoms, 48 k-points, spin-polarised, light settings): 2.5 to 9.2 min each on 16 vCPUs (Intel Xeon).", "r²SCAN single point with band energies (36 atoms, 128 k-points, bands at 116 k-points, spin-polarised): 11 min on 16 vCPUs (Intel Xeon).", "r²SCAN single point with density of states (36 atoms, 30 k-points, 240-point k-mesh for the density of states, spin-polarised): 3.6 min on 16 vCPUs (Intel Xeon).", "r²SCAN+SOC single point with density of states (36 atoms, 30 k-points, 240-point k-mesh for the density of states): 11 min on 16 vCPUs (Intel Xeon).", "Together these used 19 vCPU-hours."]}}